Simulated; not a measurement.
{"formula": "SiP2O7", "space_group": "Pa-3", "property": "relaxed structure and ground state", "method": {"name": "r²SCAN0", "program": "dft", "in_general": "The crystal is relaxed with density functional theory in a plane-wave PAW code, using r²SCAN0, a hybrid of r²SCAN with a quarter of exact exchange, with spin. DFT starts from a learned potential's guess (PET-MAD or PET-OMat) where that lies near the starting structure, and from the starting structure too where the guess goes far. A few collinear magnetic orders are tried wherever a moment survives, and the relaxation keeps the starting symmetry unless such an order lowers it. All this is at 0 K, for perfectly ordered crystals, without zero-point energy, spin–orbit coupling, a Hubbard U or long-range dispersion forces. Here r²SCAN relaxes each crystal first and searches its magnetic orders. r²SCAN0 then relaxes it again on a coarser k-mesh, and its energy is corrected to the usual mesh by the change that r²SCAN shows between the two. In HSE06, where we tested it, that leaves an error of about 2 meV per atom in an insulator, and up to 20 in a metal. Where both functionals give a crystal no moments and a gap of over 0.15 eV, and r²SCAN shows that the coarser mesh displaces its structure, that is corrected in the same way.", "caveats": ["This is the small average cell, with straight P–O–P links. The real cubic crystal has a cell 27 times as large, in which most are bent."]}, "structure": {"cell": {"a": 7.625}, "sites": [["Si", "4a", 0, 0, 0], ["P", "8c", 0.381, 0.381, 0.381], ["O", "4b", 0.5, 0.5, 0.5], ["O", "24d", 0.061, 0.6952, 0.3992]], "relaxed_in": "r²SCAN0", "starting_structure": "a calculated one from the Materials Project", "before_relaxation": {"space_group": "Pa-3", "cell": {"a": 7.734}, "sites": [["Si", "4a", 0, 0, 0], ["P", "8c", 0.381, 0.381, 0.381], ["O", "4b", 0.5, 0.5, 0.5], ["O", "24d", 0.0609, 0.6952, 0.3988]]}}, "values": {"volume_Å3_per_atom": 11.08, "density_g_per_cm3": 3.03, "formation_energy_eV_per_atom": -2.553, "band_gap_eV": 9.35, "least_direct_gap_eV": 9.35, "magnetic_order": "none"}, "notes_on_the_results": {"notes": ["Relaxed SiP₂O₇: space group Pa-3, 40 atoms in the primitive cell, 11.08 Å³ per atom, 3.03 g/cm³", "Neighbours: Si has 6 O at 1.74 Å [SiO₆ octahedron]. P has 4 O (3 at 1.49 and 1 at 1.57 Å). O1 has 2 P at 1.57 Å (180° apart). O2 has 1 P at 1.49 Å and 1 Si at 1.74 Å (P–O–Si 159°).", "Formation energy: −2.553 eV per atom, from Si (space group Fd-3m), black P (space group Cmce; measured enthalpies start from red P or else from white P, which lies higher) and O₂ molecules.", "Magnetism: no moments.", "r²SCAN had relaxed the crystal to 11.24 Å³ per atom.", "Band gap (r²SCAN0): 9.35 eV, direct, at Γ. On this structure r²SCAN's gap is 6.92 eV, and direct."]}, "run_times": {"this_calculation": ["The learned potential PET-MAD, first guess at the structure, which DFT may not use (40 atoms): 16 s on 4 vCPUs (AMD EPYC).", "r²SCAN single point, 2 runs (40 atoms): 7 s (2×2×2 k-mesh) and 14 s (3×3×3 k-mesh, spin-polarised) on 4 vCPUs (AMD EPYC).", "r²SCAN single point, 2 runs (40 atoms, 5×5×5 k-mesh): 5 to 8 s each on 16 vCPUs (AMD EPYC).", "r²SCAN relaxation (40 atoms, 3×3×3 k-mesh, 6 steps): 11 s on 16 vCPUs (AMD EPYC).", "r²SCAN0 relaxation (40 atoms, 2×2×2 k-mesh, 6 steps): 21 s on 16 vCPUs (AMD EPYC).", "r²SCAN single point with band energies (40 atoms, 3×3×3 k-mesh, bands at 15 k-points): 7 s on 16 vCPUs (AMD EPYC).", "r²SCAN single point with band energies (40 atoms, 3×3×3 k-mesh, bands at 2 k-points): 8 s on 4 vCPUs (AMD EPYC).", "r²SCAN0 single point (40 atoms, 3×3×3 k-mesh): 14 s on 16 vCPUs (AMD EPYC).", "Together these used 21 vCPU-minutes."]}}